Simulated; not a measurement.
{"formula": "LaPtGa2Ge", "space_group": "I4mm", "property": "surface energy and work function", "of": {"face": "(1 0 1)", "terminations": ["La, with Ga at 0.96 Å beneath it as cut", "Ga, with Ge at 0.64 Å beneath it as cut"]}, "method": {"name": "r²SCAN on a slab", "program": "dft", "known_error": "In our r²SCAN tests, work functions were 0.2 eV too low on average and up to 0.7 (37 faces of 16 crystals), and five elements' mean surface energies within 21% of measurement; compounds' are untested."}, "notes": ["The surface stress is rough: in our test on one face of a metal, it went from 0.8 to 1.9 N/m with the mesh and the thickness.", "The cut breaks 16.0 La–Ga (3.33 to 3.52 Å), 8.0 La–Ge (3.20 Å), 8.0 La–Pt (3.48 Å), 4.0 Ga–Ge (2.75 Å) and 4.0 Pt–Ga (2.48 Å) bonds per nm², besides 8.0 Ga–Ga (3.09 Å) contacts, for the two new faces together.", "The slab's two sides differ, so its energy and stress are their means, and any pair of numbers is in the order of the terminations.", "The slab is bare and stoichiometric. A learned potential (PET-OMat) chose its cut and starting positions, from which r²SCAN relaxed it, with its middle held. A reconstruction may have been missed, and no other thickness was tried.", "The values leave out spin–orbit coupling."], "values": {"mean_surface_energy_J_per_m2": 1.25, "work_function_eV": [2.42, 4.56], "mean_tensile_surface_stress_averaged_over_directions_N_per_m": 1.8, "outer_atoms_move_out_from_slab_middle_A": [{"La": -0.29}, {"Ga": -0.11}]}, "structure": {"cell": {"a": 4.372, "c": 10.539}, "sites": [["La", "2a", 0, 0, 0], ["Pt", "2a", 0, 0, 0.3484], ["Ga", "4b", 0, 0.5, 0.238], ["Ge", "2a", 0, 0, 0.58]], "relaxed_in": "r²SCAN", "starting_structure": "a guess, made by putting other elements into another crystal's structure, and relaxing or resizing it with learned potentials", "slab": {"atoms": 20, "thickness_A": 16.2, "surface_cell": {"a": 4.37, "b": 6.11, "gamma": 111.0}}}, "ground_state": {"method": "r²SCAN", "program": "dft", "energy_above_hull_meV_per_atom": 0, "magnetic_order": "none"}, "notes_on_the_results": {"notes": ["Another cut of this face gives 1.25 J/m², as the mean of its two sides."]}, "run_times": {"this_property": ["The learned potential PET-OMat, first guess at the structure, which DFT may not use (5 atoms): 7 s on 4 vCPUs (AMD EPYC).", "The learned potential PET-OMat, screening and relaxations of candidate slabs, 3 runs (at most 112 atoms): from 32 s (1 face) to 2.7 min (12 faces) on 16 vCPUs (AMD EPYC), summing to 3.8 min.", "r²SCAN relaxation in a fixed cell, 5 runs (cell with vacuum): from 20 s (15 atoms, 81 k-points, 5 steps) to 2.4 min (40 atoms, 30 k-points, 6 steps) on 16 vCPUs (AMD EPYC), summing to 6.9 min.", "r²SCAN single point, 6 runs: from 30 s (10 atoms, 1,183 k-points) to 2.3 min (40 atoms, 63 k-points, cell with vacuum) on 16 vCPUs, summing to 6.4 min.", "r²SCAN single point, 4 runs: from 18 s (5 atoms, 13×13×13 k-mesh) to 86 s (5 atoms, 2,025 k-points) on 4 vCPUs (AMD EPYC), summing to 3.6 min.", "Together these used 4.8 vCPU-hours.", "These runs were for 5 cuts of its faces together."]}}